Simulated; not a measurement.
{"formula": "Sc3RhCu2", "space_group": "P-3m1", "property": "optical response and colour of a metal", "method": {"name": "r²SCAN", "program": "dft", "known_error": "In our tests on 21 metals, its reflectance near 633 nm missed the measured one by 4 percentage points in the median, but by 19 to 28 in copper, TiN and AuAl₂, and in an earlier test by 38 in VN."}, "notes": ["The spectrum is that of independent particles, without local fields or spin–orbit coupling. The free electrons' damping isn't calculated, but taken as 0.1 eV. The transitions between bands are smeared by 0.1 eV, and their lifetimes, which would smooth peaks and dips, are left out.", "A reflectance is a flat surface's at normal incidence, and the colour is that of its mirror reflection in daylight. They and ε are means over polarisations. The film is free-standing and has that mean ε, and the sunlight is AM1.5G. The sphere is far smaller than the wavelength, and a value for a range is a mean over photon energy. The dip is the lowest clear local minimum from 390 to 750 nm, and its place is only rough.", "r²SCAN puts the filled d bands of Cu too high, so any transitions from them begin too low, in a true metal by some tenths of an eV.", "The lowest plasmon is taken as the first energy at which ε₁ rises through zero with an ε₂ under 2, or under 5 if that zero is sharp. The strongest peak of energy loss can lie far higher. Over 8 eV ε₁ often grazes zero, so the plasmon can be many eV wide, and another zero could have counted. Its energy hasn't been tested against measurement."], "structure": {"cell": {"a": 4.565, "c": 11.193}, "sites": [["Sc", "2c", 0, 0, 0.2483], ["Sc", "2d", "1/3", "2/3", 0.0835], ["Sc", "2d", "1/3", "2/3", 0.5852], ["Rh", "2d", "1/3", "2/3", 0.834], ["Cu", "1a", 0, 0, 0], ["Cu", "1b", 0, 0, 0.5], ["Cu", "2d", "1/3", "2/3", 0.3341]], "relaxed_in": "r²SCAN", "starting_structure": "a calculated one from the Alexandria database"}, "values": {"unscreened_plasma_energy_of_free_electrons_eV": 4.64, "least_unscreened_plasma_energy_over_polarisations_eV": 4.43, "polarisation_of_plasmon_and_onset": "none, as they are those of the mean ε", "lowest_plasmon_eV": 12.92, "interband_onset_eV": null, "reflectance_percent": {"450 nm": 31, "550 nm": 40, "633 nm": 47, "650 nm": 50}, "permittivity_at_633_nm": {"ε1": -2.8, "ε2": 7.8}, "dip_in_reflectance": {"wavelength_nm": 470, "reflectance_percent": 31}, "interband_ε2": {"0.5 eV": 79, "0.75 eV": 28, "1 eV": 16, "1.25 eV": 13, "1.5 eV": 9.2, "2 eV": 7.6, "3 eV": 7.7, "5 eV": 11}, "plasmonic_quality_−ε1/ε2_at_633_nm": 0.36, "colour_CIELAB": {"L*": 69, "a*": 4, "b*": 12, "C*": 12}, "sunlight_absorbed_by_an_opaque_piece_percent": 40, "daylight_through_a_10_nm_film_percent": 48, "width_of_hyperbolic_range_eV": 0.0, "absorption_of_a_small_sphere_in_water_um2_per_um3": {"400 to 700 nm": 25, "700 to 1350 nm": 7.9}, "mean_interband_ε2_from_800_to_2500_nm": 23}, "ground_state": {"method": "r²SCAN", "program": "dft", "energy_above_hull_meV_per_atom": 6, "magnetic_order": "none"}, "notes_on_the_results": {"notes": ["The free electrons' plasma energy is 4.64 eV (4.7 across c and 4.4 along c). The mean ε₁ first rises through zero at 2.37 eV, but with an ε₂ of 7.1 that is too damped to count as a plasmon. The lowest zero that is sharp, or has little loss, is the plasmon at 12.92 eV.", "Up to 8 eV, the mean ε₂ of the transitions between bands has a local peak of 13 at 4.4 eV. It is already over 1 at 0.3 eV, the lowest energy that is looked at, so no onset is given. A clear window, in which it stays under 1 just above the plasmon, is looked for only where the plasmon lies under 5 eV.", "Between 0.5 and 5 eV, a small sphere of it in water absorbs with its most prominent peak at 2.36 eV, where its cross-section for each volume is 29 μm² per μm³ and ε is −0.24 + 7.2i for the polarisation that absorbs most. By 5 eV that cross-section has risen further, to 47. The sphere's plasmon needs ε₁ near −3.5 and a small ε₂."]}, "run_times": {"this_property": ["r²SCAN single point with independent-particle optics (12 atoms, 400 k-points, 191 bands, k·p interpolation between the k-points): 2.9 min on 4 vCPUs (AMD EPYC)."]}}